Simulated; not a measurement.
{"material": "KNbO₃/K₀.₅Na₀.₅NbO₃ on KNbO₃(001)", "family": "junctions of perovskite oxides", "design": {"substrate": "KNbO3", "face": "001", "first": "KNbO3", "second": "K0.5Na0.5NbO3"}, "junction": "KNbO₃/K₀.₅Na₀.₅NbO₃ on KNbO₃(001)", "structure": "perovskite", "substrate": "KNbO₃", "face": "(001)", "method": {"program": "dft", "version": "0.2.0 for most permittivities and relaxations of superlattices", "settings": "PAW at 520 eV. Each layer is relaxed in r²SCAN as a strained bulk crystal. Its band edges are those of a dielectric-dependent hybrid, which is PBE0 with its share of exact exchange set once to the inverse of the layer's electronic permittivity in r²SCAN. r²SCAN adds the shifts from a finer k-mesh and from spin–orbit coupling. The potentials at the atoms of an r²SCAN superlattice line up the two layers, whose middles are held while the interfaces relax, and the barriers are the mean of its two interfaces'."}, "check_against_measurements": {"summary": "The barrier for holes was compared with five measured junctions (Schafranek et al., 2011; Treske et al., 2015; Baniecki et al., 2017; Kim et al., 2019; Hoffmann et al., 2026), which are too few for a verdict. Two of the five are photoemission values that their authors think 0.3 and 0.4 eV too small, and two more junctions were left out since laboratories disagree. Its mean error was 0.58 eV in a value, more than the measured values' mean size of 0.34 eV, and 0.43 eV in a change between two junctions, which beats predicting no change (0.73 eV) only through one of the five. Two barriers calculated as 1.1 eV were measured as 0.16 and 0.30 eV, and one calculated as −0.54 eV as 0.15 eV. HSE06, which hadn't been chosen beforehand, did better on the same five, with 0.37 eV in a value and 0.16 eV in a change. The barrier for electrons did worse than predicting no change, with a mean error of 1.2 eV on six junctions, whose values were derived from valence offsets and gaps, or from tunnelling fits that their authors call underestimates (Kim et al., 2017 and 2019; Cho et al., 2021). Alloys and the gaps are unchecked.", "properties": {"barrier for holes": {"bar": "missed, with too few cases, an error in a change of 0.43 eV, against a bar of 0.35 and 0.73 for predicting no change, and an error in a value of 0.58 eV, against a bar of 0.17", "least_change_taken_as_resolved": "0.75 eV"}}, "failed": {"barrier for electrons": "an error in a change of 0.83 eV, against a bar of 0.13 and 0.27 for predicting no change"}}, "warnings": "An alloy is one small ordered cell, the interfaces are undoped, and the atoms don't vibrate. Whether a layer could be grown, or would relax its strain, separate or take another structure, is untested. Each bulk layer keeps a centre of inversion, so a ferroelectric is calculated unpolarised. The superlattice's free planes can polarise. In five junctions with a titanate, barring their moves in the plane changed the r²SCAN line-up by up to 0.05 eV. Relaxed in the DFT code's r²SCAN, eleven alloys' lattice constants lay from 0.1% below to 0.8% above the interpolated ones, so an alloy's strains can be out by that much. Two B cations in equal amounts are in rock-salt order, whose gap may be far from a random alloy's. The layers share an AO plane at one interface and a BO₂ plane at the other, and the barriers are the mean of the two. Those planes leave no charge even where the cations' valences differ, so any electron gas is left out.", "definitions": "The barrier for electrons is the second layer's conduction edge less the first's, and that for holes is the first's valence edge less the second's. Of the four methods, the last is the result, and the only one that the check against measurements speaks of. The substrate only sets the lattice in the plane. Strain is positive under tension, against a lattice that in an alloy is interpolated linearly between calculated ones.", "barriers_from_the_first_layer_into_the_second_eV": {"r²SCAN": {"electrons": 0.075, "holes": -0.047}, "HSE06": {"electrons": 0.088, "holes": -0.06}, "dielectric-dependent hybrid": {"electrons": 0.094, "holes": -0.034}, "that hybrid with spin–orbit coupling": {"electrons": 0.095, "holes": -0.032}}, "calculated_alignment": "between straddling and staggered, as one barrier is under 0.1 eV", "layers": [{"material": "KNbO₃", "is_an_ordered_model_of_an_alloy": false, "strains_along_the_cell_vectors_in_the_plane_percent": [0.0, 0.0], "principal_strains_in_the_plane_percent": [0.0, 0.0], "strain_along_the_growth_percent": 0.0, "mean_bonds_A": {"Nb–O": 1.998}, "mean_B_O_B_angles_degrees": {"in the plane": 180.0, "across the plane": 180.0}, "electronic_permittivity_r2scan": 5.73, "share_of_exact_exchange": 0.174, "orbitals_of_the_edges_r2scan": {"valence": {"O 2p": 1.0}, "conduction": {"Nb 4d": 1.0}}, "gap_eV": {"r²SCAN": 1.947, "HSE06": 2.828, "dielectric-dependent hybrid": 2.934, "that hybrid with spin–orbit coupling": 2.889}, "structure_before_relaxing_A": {"symbols": ["O", "O", "O", "O", "O", "O", "O", "O", "O", "O", "O", "O", "Nb", "Nb", "Nb", "Nb", "K", "K", "K", "K"], "cell": [[5.652, 0.0, 0.0], [0.0, 5.652, 0.0], [0.0, 0.0, 7.992]], "positions": [[1.2717, 1.5543, -0.199828], [4.0977, 1.2717, 0.199828], [1.5543, 4.3803, -0.199828], [4.3803, 4.0977, 0.199828], [0.28256, 0.0, 1.998], [2.54344, 2.826, 1.998], [1.2717, 1.5543, 4.195828], [4.0977, 1.2717, 3.796172], [1.5543, 4.3803, 4.195828], [4.3803, 4.0977, 3.796172], [-0.28256, 0.0, 5.994], [3.10856, 2.826, 5.994], [0.0, 0.0, 0.0], [2.826, 2.826, 0.0], [0.0, 0.0, 3.996], [2.826, 2.826, 3.996], [2.826, 0.0, 1.998], [0.0, 2.826, 1.998], [2.826, 0.0, 5.994], [0.0, 2.826, 5.994]]}, "structure_after_relaxing_A": {"symbols": ["O", "O", "O", "O", "O", "O", "O", "O", "O", "O", "O", "O", "Nb", "Nb", "Nb", "Nb", "K", "K", "K", "K"], "cell": [[5.652, 0.0, 0.0], [0.0, 5.652, 0.0], [0.0, 0.0, 7.992261]], "positions": [[1.413109, 1.412932, 7.992041], [4.239109, 1.413068, 0.00022], [1.412891, 4.238932, 7.992041], [4.238891, 4.239068, 0.00022], [-0.000508, -0.000347, 1.998065], [2.826508, 2.825653, 1.998065], [1.413109, 1.412932, 3.99635], [4.239109, 1.413068, 3.99591], [1.412891, 4.238932, 3.99635], [4.238891, 4.239068, 3.99591], [5.652508, 0.000347, 5.994196], [2.825492, 2.826347, 5.994196], [0.0, -0.0, 0.0], [2.826, 2.826, 0.0], [0.0, -0.0, 3.99613], [2.826, 2.826, 3.99613], [2.825328, -0.000307, 1.998065], [0.000672, 2.825693, 1.998065], [2.826672, 0.000307, 5.994196], [-0.000672, 2.826307, 5.994196]]}}, {"material": "K₀.₅Na₀.₅NbO₃", "is_an_ordered_model_of_an_alloy": true, "strains_along_the_cell_vectors_in_the_plane_percent": [1.44, 1.44], "principal_strains_in_the_plane_percent": [1.44, 1.44], "strain_along_the_growth_percent": 0.58, "mean_bonds_A": {"Nb–O": 1.993}, "mean_B_O_B_angles_degrees": {"in the plane": 179.0, "across the plane": 180.0}, "electronic_permittivity_r2scan": 5.62, "share_of_exact_exchange": 0.178, "orbitals_of_the_edges_r2scan": {"valence": {"O 2p": 1.0}, "conduction": {"Nb 4d": 0.999}}, "gap_eV": {"r²SCAN": 1.975, "HSE06": 2.856, "dielectric-dependent hybrid": 2.994, "that hybrid with spin–orbit coupling": 2.953}, "structure_before_relaxing_A": {"symbols": ["O", "O", "O", "O", "O", "O", "O", "O", "O", "O", "O", "O", "Nb", "Nb", "Nb", "Nb", "K", "Na", "K", "Na"], "cell": [[5.652, 0.0, 0.0], [0.0, 5.652, 0.0], [0.0, 0.0, 7.812888]], "positions": [[1.2717, 1.5543, -0.195322], [4.0977, 1.2717, 0.195322], [1.5543, 4.3803, -0.195322], [4.3803, 4.0977, 0.195322], [0.2826, 0.0, 1.953222], [2.5434, 2.826, 1.953222], [1.2717, 1.5543, 4.101766], [4.0977, 1.2717, 3.711122], [1.5543, 4.3803, 4.101766], [4.3803, 4.0977, 3.711122], [-0.2826, 0.0, 5.859666], [3.1086, 2.826, 5.859666], [0.0, 0.0, 0.0], [2.826, 2.826, 0.0], [0.0, 0.0, 3.906444], [2.826, 2.826, 3.906444], [2.826, 0.0, 1.953222], [0.0, 2.826, 1.953222], [2.826, 0.0, 5.859666], [0.0, 2.826, 5.859666]]}, "structure_after_relaxing_A": {"symbols": ["O", "O", "O", "O", "O", "O", "O", "O", "O", "O", "O", "O", "Nb", "Nb", "Nb", "Nb", "K", "Na", "K", "Na"], "cell": [[5.652, 0.0, 0.0], [0.0, 5.652, 0.0], [0.0, 0.0, 7.926083]], "positions": [[1.400888, 1.425095, 7.926078], [4.251578, 1.425562, -4.8e-05], [1.400422, 4.226438, 7.92613], [4.251112, 4.226905, 5e-06], [0.000122, -0.000336, 1.981521], [2.826042, 2.826269, 1.981521], [1.400888, 1.425095, 3.963046], [4.251578, 1.425562, 3.963089], [1.400422, 4.226438, 3.962994], [4.251112, 4.226905, 3.963037], [5.651878, 0.000336, 5.944562], [2.825958, 2.825731, 5.944562], [-0.0, 0.0, 0.0], [2.826, 2.826, 0.0], [-0.0, 0.0, 3.963041], [2.826, 2.826, 3.963041], [2.826135, 9.2e-05, 1.981521], [0.000722, 2.825612, 1.981521], [2.825865, -9.2e-05, 5.944562], [-0.000722, 2.826388, 5.944562]]}}], "superlattice": {"thicknesses_A": {"K₀.₅Na₀.₅NbO₃": 21.8, "KNbO₃": 26.0}, "atoms_held": [1, 3, 6, 8, 11, 14, 17, 20, 23, 26, 29, 31, 34, 36, 39, 42, 45, 48, 51, 53, 56, 59, 63, 66, 70, 73, 76, 79, 82, 85, 89, 92, 95, 98, 102, 105, 108, 111, 115, 118], "structure_before_relaxing_A": {"symbols": ["O", "O", "O", "O", "O", "O", "O", "O", "O", "O", "O", "O", "O", "O", "O", "O", "O", "O", "O", "O", "O", "O", "O", "O", "O", "O", "O", "O", "O", "O", "O", "O", "O", "Nb", "Nb", "Nb", "Nb", "Nb", "Nb", "Nb", "Nb", "Nb", "Nb", "Nb", "K", "K", "K", "Na", "Na", "Na", "K", "K", "Na", "Na", "Na", "O", "O", "O", "O", "O", "O", "O", "O", "O", "O", "O", "O", "O", "O", "O", "O", "O", "O", "O", "O", "O", "O", "O", "O", "O", "O", "O", "O", "O", "O", "O", "O", "O", "O", "O", "O", "O", "O", "O", "Nb", "Nb", "Nb", "Nb", "Nb", "Nb", "Nb", "Nb", "Nb", "Nb", "Nb", "Nb", "Nb", "K", "K", "K", "K", "K", "K", "K", "K", "K", "K", "K", "K", "K"], "cell": [[5.652, 0.0, 0.0], [0.0, 5.652, 0.0], [0.0, 0.0, 47.771576]], "positions": [[1.400888, 1.425095, 47.771572], [1.400888, 1.425095, 7.926078], [1.400888, 1.425095, 15.852161], [4.251578, 1.425562, 7.926035], [4.251578, 1.425562, 15.852118], [1.400422, 4.226438, 4.7e-05], [1.400422, 4.226438, 7.92613], [1.400422, 4.226438, 15.852213], [4.251112, 4.226905, 7.926088], [4.251112, 4.226905, 15.852171], [0.000122, 5.651664, 1.981521], [0.000122, 5.651664, 9.907604], [0.000122, 5.651664, 17.833687], [2.826042, 2.826269, 1.981521], [2.826042, 2.826269, 9.907604], [2.826042, 2.826269, 17.833687], [1.400888, 1.425095, 3.963046], [1.400888, 1.425095, 11.889129], [1.400888, 1.425095, 19.815212], [4.251578, 1.425562, 3.963089], [4.251578, 1.425562, 11.889172], [4.251578, 1.425562, 19.815255], [1.400422, 4.226438, 3.962994], [1.400422, 4.226438, 11.889077], [1.400422, 4.226438, 19.81516], [4.251112, 4.226905, 3.963037], [4.251112, 4.226905, 11.88912], [4.251112, 4.226905, 19.815203], [5.651878, 0.000336, 5.944562], [5.651878, 0.000336, 13.870645], [2.825958, 2.825731, 5.944562], [2.825958, 2.825731, 13.870645], [2.825958, 2.825731, 21.796728], [-0.0, -0.0, 0.0], [-0.0, -0.0, 7.926083], [-0.0, -0.0, 15.852166], [2.826, 2.826, 7.926083], [2.826, 2.826, 15.852166], [-0.0, -0.0, 3.963041], [-0.0, -0.0, 11.889124], [-0.0, -0.0, 19.815207], [2.826, 2.826, 3.963041], [2.826, 2.826, 11.889124], [2.826, 2.826, 19.815207], [2.826135, 9.2e-05, 1.981521], [2.826135, 9.2e-05, 9.907604], [2.826135, 9.2e-05, 17.833687], [0.000722, 2.825612, 1.981521], [0.000722, 2.825612, 9.907604], [0.000722, 2.825612, 17.833687], [2.825865, 5.651908, 5.944562], [2.825865, 5.651908, 13.870645], [5.651278, 2.826388, 5.944562], [5.651278, 2.826388, 13.870645], [5.651278, 2.826388, 21.796728], [1.413109, 1.412932, 23.794574], [1.413109, 1.412932, 31.786835], [1.413109, 1.412932, 39.779096], [4.239109, 1.413068, 23.795014], [4.239109, 1.413068, 31.787275], [4.239109, 1.413068, 39.779536], [4.239109, 1.413068, 0.00022], [1.412891, 4.238932, 23.794574], [1.412891, 4.238932, 31.786835], [1.412891, 4.238932, 39.779096], [4.238891, 4.239068, 23.795014], [4.238891, 4.239068, 31.787275], [4.238891, 4.239068, 39.779536], [4.238891, 4.239068, 0.00022], [5.651492, 5.651653, 25.792859], [5.651492, 5.651653, 33.78512], [5.651492, 5.651653, 41.777381], [2.826508, 2.825653, 25.792859], [2.826508, 2.825653, 33.78512], [2.826508, 2.825653, 41.777381], [1.413109, 1.412932, 27.791144], [1.413109, 1.412932, 35.783405], [1.413109, 1.412932, 43.775666], [4.239109, 1.413068, 27.790704], [4.239109, 1.413068, 35.782965], [4.239109, 1.413068, 43.775226], [1.412891, 4.238932, 27.791144], [1.412891, 4.238932, 35.783405], [1.412891, 4.238932, 43.775666], [4.238891, 4.239068, 27.790704], [4.238891, 4.239068, 35.782965], [4.238891, 4.239068, 43.775226], [0.000508, 0.000347, 21.796729], [0.000508, 0.000347, 29.78899], [0.000508, 0.000347, 37.781251], [0.000508, 0.000347, 45.773512], [2.825492, 2.826347, 29.78899], [2.825492, 2.826347, 37.781251], [2.825492, 2.826347, 45.773512], [-0.0, -0.0, 23.794794], [-0.0, -0.0, 31.787055], [-0.0, -0.0, 39.779316], [2.826, 2.826, 23.794794], [2.826, 2.826, 31.787055], [2.826, 2.826, 39.779316], [2.826, 2.826, 0.0], [-0.0, -0.0, 27.790924], [-0.0, -0.0, 35.783185], [-0.0, -0.0, 43.775446], [2.826, 2.826, 27.790924], [2.826, 2.826, 35.783185], [2.826, 2.826, 43.775446], [2.825328, 5.651693, 25.792859], [2.825328, 5.651693, 33.78512], [2.825328, 5.651693, 41.777381], [0.000672, 2.825693, 25.792859], [0.000672, 2.825693, 33.78512], [0.000672, 2.825693, 41.777381], [2.826672, 0.000307, 21.796729], [2.826672, 0.000307, 29.78899], [2.826672, 0.000307, 37.781251], [2.826672, 0.000307, 45.773512], [5.651328, 2.826307, 29.78899], [5.651328, 2.826307, 37.781251], [5.651328, 2.826307, 45.773512]]}, "structure_after_relaxing_A": {"symbols": ["O", "O", "O", "O", "O", "O", "O", "O", "O", "O", "O", "O", "O", "O", "O", "O", "O", "O", "O", "O", "O", "O", "O", "O", "O", "O", "O", "O", "O", "O", "O", "O", "O", "Nb", "Nb", "Nb", "Nb", "Nb", "Nb", "Nb", "Nb", "Nb", "Nb", "Nb", "K", "K", "K", "Na", "Na", "Na", "K", "K", "Na", "Na", "Na", "O", "O", "O", "O", "O", "O", "O", "O", "O", "O", "O", "O", "O", "O", "O", "O", "O", "O", "O", "O", "O", "O", "O", "O", "O", "O", "O", "O", "O", "O", "O", "O", "O", "O", "O", "O", "O", "O", "O", "Nb", "Nb", "Nb", "Nb", "Nb", "Nb", "Nb", "Nb", "Nb", "Nb", "Nb", "Nb", "Nb", "K", "K", "K", "K", "K", "K", "K", "K", "K", "K", "K", "K", "K"], "cell": [[5.652, 0.0, 0.0], [0.0, 5.652, 0.0], [0.0, 0.0, 47.771576]], "positions": [[1.405867, 1.418939, 47.784], [1.400888, 1.425095, 7.926078], [1.400748, 1.424985, 15.854071], [4.251578, 1.425562, 7.926035], [4.251173, 1.425445, 15.854158], [1.405401, 4.232594, 0.012475], [1.400422, 4.226438, 7.92613], [1.400282, 4.226548, 15.854123], [4.251112, 4.226905, 7.926088], [4.250707, 4.227022, 15.854211], [-0.000603, 5.651664, 1.982193], [0.000122, 5.651664, 9.907604], [-0.000416, 5.651664, 17.83767], [2.825007, 2.826269, 1.982183], [2.826042, 2.826269, 9.907604], [2.825425, 2.826269, 17.837709], [1.400058, 1.425601, 3.963435], [1.400888, 1.425095, 11.889129], [1.39992, 1.425472, 19.821085], [4.25158, 1.425926, 3.963393], [4.251578, 1.425562, 11.889172], [4.251379, 1.425985, 19.820992], [1.399592, 4.225932, 3.963383], [1.400422, 4.226438, 11.889077], [1.399454, 4.226061, 19.821033], [4.251114, 4.226541, 3.963341], [4.251112, 4.226905, 11.88912], [4.250913, 4.226482, 19.82094], [5.651874, 0.000336, 5.94437], [5.651878, 0.000336, 13.870645], [2.825876, 2.825731, 5.944374], [2.825958, 2.825731, 13.870645], [2.825738, 2.825731, 21.803378], [0.000347, 0.0, 0.001762], [0.0, 0.0, 7.926083], [-0.000259, 0.0, 15.854504], [2.826, 2.826, 7.926083], [2.825702, 2.826, 15.85452], [-0.000394, 0.0, 3.963345], [0.0, 0.0, 11.889124], [-0.000637, 0.0, 19.821824], [2.825809, 2.826, 3.963324], [2.826, 2.826, 11.889124], [2.825341, 2.826, 19.821872], [2.825717, 9.2e-05, 1.984191], [2.826135, 9.2e-05, 9.907604], [2.825497, 9.2e-05, 17.837627], [0.001889, 2.825612, 1.999335], [0.000722, 2.825612, 9.907604], [-0.000613, 2.825612, 17.83603], [2.825877, 5.651908, 5.944402], [2.825865, 5.651908, 13.870645], [5.652106, 2.826388, 5.945558], [5.651278, 2.826388, 13.870645], [5.651491, 2.826388, 21.780266], [1.40717, 1.418777, 23.77513], [1.413109, 1.412932, 31.786835], [1.412202, 1.412937, 39.779683], [4.244903, 1.418942, 23.775265], [4.239109, 1.413068, 31.787275], [4.238206, 1.413065, 39.779494], [4.243647, 1.418787, 0.012716], [1.406952, 4.233087, 23.77513], [1.412891, 4.238932, 31.786835], [1.411984, 4.238927, 39.779683], [4.244685, 4.233194, 23.775265], [4.238891, 4.239068, 31.787275], [4.237988, 4.239071, 39.779494], [4.243429, 4.233349, 0.012716], [5.6522, 5.651653, 25.786662], [5.651492, 5.651653, 33.78512], [5.649975, 5.651653, 41.777505], [2.826168, 2.825653, 25.786704], [2.826508, 2.825653, 33.78512], [2.823968, 2.825653, 41.777507], [1.413662, 1.412775, 27.786367], [1.413109, 1.412932, 35.783405], [1.410713, 1.412751, 43.776473], [4.239362, 1.412926, 27.786258], [4.239109, 1.413068, 35.782965], [4.236403, 1.412947, 43.776361], [1.413444, 4.239089, 27.786367], [1.412891, 4.238932, 35.783405], [1.410495, 4.239113, 43.776473], [4.239144, 4.23921, 27.786258], [4.238891, 4.239068, 35.782965], [4.236185, 4.239189, 43.776361], [-0.000429, 0.000347, 21.803336], [0.000171, 0.000347, 29.786597], [0.000508, 0.000347, 37.781251], [-0.002184, 0.000347, 45.774076], [2.826401, 2.826347, 29.786617], [2.825492, 2.826347, 37.781251], [2.824145, 2.826347, 45.774087], [-9.8e-05, 0.0, 23.786906], [0.0, 0.0, 31.787055], [-0.000798, 0.0, 39.779746], [2.825857, 2.826, 23.786964], [2.826, 2.826, 31.787055], [2.824993, 2.826, 39.779757], [2.826605, 2.826, 0.001751], [0.000395, 0.0, 27.787156], [0.0, 0.0, 35.783185], [-0.002586, 0.0, 43.776215], [2.826402, 2.826, 27.787196], [2.826, 2.826, 35.783185], [2.823389, 2.826, 43.77623], [2.826108, 5.651693, 25.784769], [2.825328, 5.651693, 33.78512], [2.823942, 5.651693, 41.777647], [0.000214, 2.825693, 25.781315], [0.000672, 2.825693, 33.78512], [-0.002023, 2.825693, 41.777847], [2.825659, 0.000307, 21.802822], [2.826368, 0.000307, 29.786594], [2.826672, 0.000307, 37.781251], [2.824191, 0.000307, 45.776906], [5.652245, 2.826307, 29.786241], [5.651328, 2.826307, 37.781251], [5.650117, 2.826307, 45.780026]]}}, "run_times": ["r²SCAN relaxation of a strained layer in the DFT code, 4 runs (20 atoms): 16 to 66 s each on 16 vCPUs (AMD EPYC, Intel Xeon).", "r²SCAN bands and permittivity of a strained layer in the DFT code, 2 runs (20 atoms): 78 to 145 s each on 16 vCPUs (Intel Xeon).", "r²SCAN, HSE06, dielectric-dependent hybrid and spin–orbit levels of a strained layer in the DFT code, 2 runs (20 atoms): 92 to 149 s each on 16 vCPUs (AMD EPYC, Intel Xeon).", "r²SCAN relaxation of the superlattice (120 atoms): 164 s on 16 vCPUs (Intel Xeon)."]}